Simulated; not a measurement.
{"formula": "Y2Rh4Ga3Al", "space_group": "P-4m2", "property": "orbital make-up of the electronic states", "method": {"name": "r²SCAN, with Löwdin's projections of the states", "program": "our DFT code", "known_error": "In our tests on 61 crystals, our DFT code and VASP agreed within 0.05 eV on a centre and 1 point on a share nine times in ten, but another choice of orbitals often changes a share by 10 to 60% of itself, and typically moves a centre by 0.1 eV, or by 0.3 for an early metal's d and 0.7 for a metal's p."}, "notes": ["Our DFT code projects the states on free atoms' orbitals, made orthogonal by Löwdin's method, and our own script averages over energy, so counts and shares are approximate.", "A shell's centre is the mean energy of the middle 80% of its filled states, over all its element's atoms, and its marks are the means around their 10% and 90% points. Its count includes its share of the bonds, so a formally empty shell has one too.", "Energies are from the Fermi level, and states are counted down to −12 eV, or −17 for Y 4d, Ga 4s, Ga 4p and Al 3p. A shell may have gaps between its marks, so its centre is a mean and needn't be a level. Weight in a distant band can pull a mark far out, and the centre too.", "Densities of states are of both spins, and are converged to about 5%, except beside narrow peaks and in dips. Those at the Fermi level are averaged over about 0.1 eV, so beside a steep edge they take in its tail.", "The rest of the states lies in shells that aren't named, such as most elements' outer s, or in no orbital, as between the atoms. Most metals' empty p shells aren't projected on, so their neighbours' counts and shares take in part of that weight.", "The d shell of Y is wide enough to take in part of the neighbours' states, so its weight in the filled states and at the Fermi level can be too high."], "values": {"filled_shells": {"Y 4d": {"electrons_per_atom": 1.8, "centre_eV": -2.69, "lower_mark_eV": -6.5, "upper_mark_eV": -0.3}, "Rh 4d": {"electrons_per_atom": 8.4, "centre_eV": -2.63, "lower_mark_eV": -4.4, "upper_mark_eV": -1.3}, "Ga 4s": {"electrons_per_atom": 1.1, "centre_eV": -7.13, "lower_mark_eV": -8.5, "upper_mark_eV": -3.2}, "Ga 4p": {"electrons_per_atom": 2.2, "centre_eV": -3.13, "lower_mark_eV": -5.4, "upper_mark_eV": -0.6}, "Al 3p": {"electrons_per_atom": 1.9, "centre_eV": -3.48, "lower_mark_eV": -7.4, "upper_mark_eV": -0.6}}, "states_at_the_fermi_level_per_eV_per_atom": 0.46, "mean_states_per_eV_per_atom_in_ranges_from_the_fermi_level": {"−1.5 to 0 eV": 0.52, "−0.3 to 0 eV": 0.47, "0 to 0.3 eV": 0.47, "0 to 1.5 eV": 0.55}, "shares_at_the_fermi_level_percent": {"Rh 4d": 30, "Y 4d": 26, "Ga 4p": 24, "Al 3p": 9, "Ga 4s": 3, "the rest": 8}, "states_at_the_fermi_level_per_eV_per_atom_of_its_element": {"Y 4d": 0.6, "Rh 4d": 0.35, "Ga 4s": 0.044, "Ga 4p": 0.37, "Al 3p": 0.42}}, "structure": {"cell": {"a": 4.22, "c": 9.952}, "sites": [["Y", "2g", 0, 0.5, 0.2354], ["Rh", "1a", 0, 0, 0], ["Rh", "1b", 0.5, 0.5, 0], ["Rh", "2g", 0, 0.5, 0.6294], ["Ga", "1c", 0.5, 0.5, 0.5], ["Ga", "2g", 0, 0.5, 0.8738], ["Al", "1d", 0, 0, 0.5]], "relaxed_in": "r²SCAN", "starting_structure": "a calculated one from the Alexandria database"}, "ground_state": {"method": "r²SCAN", "program": "our DFT code", "energy_above_hull_meV_per_atom": 61, "magnetic_order": "none"}, "notes_on_the_results": {"notes": ["Within 1.5 eV of the Fermi level the density of states, per eV and atom and averaged over about 0.1 eV, is highest (1.03) at the lower end of that range. Within 1.5 eV of the Fermi level it is lowest (0.37) at the upper end of that range."]}, "run_times": {"this_property": ["Our DFT code, r²SCAN single point with density of states (10 atoms, 324 k-points, 1,792-point k-mesh for the density of states): 29 s on 16 vCPUs (AMD EPYC)."]}}